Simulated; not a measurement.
{"step": "CHCHCHCHCH* → CHCHCHCH* + CH*", "face": "hexagonal MoSi₂(10-11)", "about": "Part of a network of reactions for the thermal atomic layer deposition of MoSi2 on itself. The slab was cut from the crystal at rev-vdW-DF2's lattice (a = 4.612, c = 6.600 Å), and is 6.8 Å thick, with its lowest 45% of atoms held and Si outermost. In rev-vdW-DF2 it had the lowest surface energy, by only 0.7%, of 24 endings of 6 low-index faces that aren't polar, each in its smallest cell, at chemical potentials midway between those of the film's equilibria with its two neighbouring solids. In rev-vdW-DF2's tests of this slab with Cl, CO and an adatom, a finer k-mesh than the energies' moved an energy of adsorption by up to 0.02 eV (1.5%), a wider cell (where the site was the same) by 0.02 eV (1.3%), and more held layers by 0.03 eV (2.0%), where the percentages are of those energies' mean size. The solid MoSi2 of a cycle's reactions is the usual form, against which this one's static energy is +0.028 eV an atom in rev-vdW-DF2. The film is taken to be this form of the crystal, though it may grow in another, or be amorphous.", "method": "Plane-wave PAW DFT in our DFT code. rev-vdW-DF2 made the structures and vibrations, from starts that learned potentials proposed, and r²SCAN+rVV10, optB88-vdW and RPBE are single points on those structures. optB88-vdW is close kin to rev-vdW-DF2, so their agreement shows little, and RPBE has no dispersion, so it binds large fragments too weakly. A star marks what is adsorbed. Each fragment is alone in its cell on a clean face, where a film that grows is crowded and rough. Energies are electronic, with no zero-point energy unless they say so. The slab is Mo18Si42, with its lowest 27 atoms held, in a cell of 1.07 nm² by 22.5 Å, with a dipole correction. Its k-mesh is 2×2 shifted for structures and 3×3 for energies, which are extrapolated from a Gaussian smearing of 0.2 eV. Each energy had a search for lower electronic states. rev-vdW-DF2's also tested for a magnet, and the other methods have spin only where it found one. Wavenumbers are with the slab held still, so by the reduced mass the stretch of a bond to one of its atoms is too low, by up to about half where that atom is much the lighter. Reactants and products are each at their lowest found, and apart, from runs that aren't among those timed here. Atoms count as bonded within 1.22 times the sum of their covalent radii plus 0.1 Å, and hollows of different stacking aren't told apart.", "search": "The learned potential PET-MAD began 18 scans and 40 guesses with the bonds half made, and refined the lowest, which it also tried at 24 other places. Another learned potential climbed from 32 copies of the lowest tops. DFT tried 1 of the lowest paths, and a lower one may exist. Moves between sites and conformers are taken to be faster than the step. One calculator jumped between all these structures, which is the likely cause of any warning on its trajectory's energy.", "known_errors": ["Against 15 barriers of small molecules on Ru, Rh, Ir and NiAl, derived from measurements (three are those of functionals that match molecular beams, one of them RPBE), the mean absolute error was 0.41 eV (46% of the mean size) in rev-vdW-DF2, 0.50 (55%) in r²SCAN+rVV10, 0.35 (39%) in optB88-vdW and 0.16 (18%) in RPBE. On average rev-vdW-DF2 put the 7 from the gas 0.56 eV (77%) too low, the 5 splittings on the surface 0.29 eV (31%) too low and the 3 recombinations 0.28 eV (22%) too high. In rev-vdW-DF2, 29 differences between them of over 0.2 eV (0.87 on average) were 58% off, and 86% had the right sign. So rev-vdW-DF2 missed our pass mark (0.2 eV and 25%, with differences under 50% off and 85% right in sign). RPBE met it. Trends between faces are barely tested. No measured case had a halogen, a precursor or a large ligand, or was on Mo or a silicide.", "A random 162 steps were searched again on PET-MAD alone, about three times as hard and from another seed. In rev-vdW-DF2 its top was over 0.1 eV lower (about 14% of a typical barrier) in 24, and that much higher in 11. Only 10 of the lower ones were converged saddles that lead to the products, and those were at most 0.5 eV lower.", "As a test of the program alone, VASP made r²SCAN+rVV10 single points on the same structures for 1099 steps of smaller fragments without spin. Its barriers differed from our DFT code's by a mean 0.004 eV (0.6% of their mean size), and by at most 0.03."], "outcome": "The top is a saddle that was converged on DFT's forces, with a negative curvature along its mode. DFT relaxations from its two sides gave the structures before and after it. Those could stop at 0.05 eV/Å, so either may be a shelf and no true minimum.", "top_above_the_reactants_eV": {"rev-vdW-DF2": 1.11, "r²SCAN+rVV10": 1.16, "optB88-vdW": 1.17, "RPBE": 1.15, "range": "0.06 eV, 5% of their mean size (0.06 eV without RPBE)"}, "reaction_energy_eV": {"rev-vdW-DF2": -0.07, "r²SCAN+rVV10": -0.23, "optB88-vdW": 0.08, "RPBE": 0.16, "range": "0.39 eV, 289% of their mean size (0.31 eV without RPBE)", "signs": "differ"}, "rates": {"about": "By transition-state theory, at kT/h over the highest in free energy of the top and the two sides, with no tunnelling, diffusion or count of equivalent paths. Where two fragments meet, a constant is per site, and is to be multiplied by both coverages. The adsorbate's atoms vibrate harmonically on a rigid slab, with imaginary modes and those under 50 cm⁻¹ raised to that, which understates the entropy of what is loosely bound.", "°C": [200, 300, 400], "forward": {"rev-vdW-DF2_zero_point_change_to_the_top_eV": -0.09, "rev-vdW-DF2_prefactor_over_the_top_at_300_°C_per_s": "3.4e+12", "log10_rate_constant_per_s": {"rev-vdW-DF2": [1.7, 3.6, 5.0], "r²SCAN+rVV10": [1.2, 3.2, 4.6], "optB88-vdW": [1.0, 3.1, 4.5], "RPBE": [1.2, 3.2, 4.6], "range": [0.7, 0.5, 0.5], "range_without_RPBE": [0.7, 0.5, 0.5]}}, "backward": {"rev-vdW-DF2_zero_point_change_to_the_top_eV": -0.01, "rev-vdW-DF2_prefactor_over_the_top_at_300_°C_per_s": "1.4e+13", "log10_rate_constant_per_s": {"rev-vdW-DF2": [0.7, 2.9, 4.4], "r²SCAN+rVV10": [-1.6, 1.1, 2.9], "optB88-vdW": [1.6, 3.6, 5.1], "RPBE": [2.6, 4.5, 5.8], "range": [4.2, 3.4, 2.9], "range_without_RPBE": [3.2, 2.5, 2.2]}}}, "in_rev-vdW-DF2": {"apart": {"CHCHCHCHCH*": "C to 1 Mo and 1 Si; C to 2 Si", "CH*": "C to 1 Mo and 3 Si", "CHCHCHCH*": "C to 1 Mo and 1 Si; C to 1 Mo; C to 1 Si; C to 2 Si"}, "along_the_path": {"before": {"eV_against_the_top_on_the_structures_mesh": -0.64, "parting_C7–C9_Å": 1.46, "bonded": "C to 2 Si; C to 1 Mo; C to 1 Mo and 2 Si"}, "top": {"eV_against_the_top_on_the_structures_mesh": 0.0, "parting_C7–C9_Å": 2.0, "bonded": "C to 2 Si; C to 1 Mo and 1 Si; C to 1 Mo and 2 Si"}, "after": {"eV_against_the_top_on_the_structures_mesh": -0.5, "parting_C7–C9_Å": 2.67, "bonded": "C to 2 Si; C to 1 Mo and 1 Si; C to 1 Mo and 2 Si"}}, "at_the_top": {"bonds_to_the_slab_Å": {"C1–Si(s)": [1.93, 1.94], "C7–Si(s)": [2.17], "C7–Mo(s)": [2.27], "C9–Si(s)": [1.91, 1.92], "C9–Mo(s)": [2.26]}, "own_bonds_Å": {"C1–C3": 1.48, "C3–C5": 1.36, "C5–C7": 1.48}, "bader_charge_e": -3.05, "bader_charges_e": {"C1": -1.23, "C3": -0.02, "C5": -0.03, "C7": -0.52, "C9": -1.45}, "work_function_eV": {"clean": 5.07, "with_it": 4.28}, "d_band_centre_of_the_bonded_atoms_when_clean_eV": -0.1, "largest_move_of_a_slab_atom_Å": 0.29, "wavenumbers_cm-1": "418i 166 179 276 331 402 439 511 523 582 625 709 715 762 862 871 910 932 987 1041 1134 1180 1266 1369 1550 2916 2934 3015 3037 3038", "structure_Å": "C1 0.00 0.00 1.38; H2 0.44 0.74 2.07; C3 -0.81 -0.98 2.15; H4 -1.31 -0.55 3.03; C5 -0.98 -2.32 1.99; H6 -1.58 -2.81 2.78; C7 -0.46 -3.25 0.97; H8 -0.13 -4.20 1.44; C9 1.38 -2.55 0.60; H10 1.56 -2.76 1.66; Si(s) -0.75 1.03 -0.07; Si(s) 1.36 -0.69 0.18; Mo(s) 0.04 -2.85 -1.20; Si(s) -2.18 -4.18 0.04; Si(s) 2.51 -3.54 -0.58"}}, "run_times": ["a search for a fragment's poses with the learned potential PET-MAD (70 atoms): 487 s on 16 vCPUs (AMD EPYC).", "a search for a step's saddles with the learned potential PET-MAD (70 atoms): 809 s on 16 vCPUs (Intel Xeon).", "rev-vdW-DF2 search for a saddle and its ends in our DFT code, with the learned potential PET-MAD choosing the steps (70 atoms): 532 s on 16 vCPUs (Intel Xeon).", "rev-vdW-DF2 relaxation of a slab in our DFT code (60 atoms): 35 s on 16 vCPUs (Intel Xeon).", "rev-vdW-DF2 single point on a slab in our DFT code, with a search for lower electronic states, 3 runs (60 to 70 atoms): 17 to 435 s each on 16 vCPUs (AMD EPYC, Intel Xeon).", "r²SCAN+rVV10 single point on a slab in our DFT code, with a search for lower electronic states, 2 runs (60 to 70 atoms): 61 to 227 s each on 16 vCPUs (AMD EPYC, Intel Xeon).", "optB88-vdW single point on a slab in our DFT code, with a search for lower electronic states, 2 runs (60 to 70 atoms): 85 to 101 s each on 16 vCPUs (Intel Xeon).", "RPBE single point on a slab in our DFT code, with a search for lower electronic states, 2 runs (60 to 70 atoms): 24 to 34 s each on 16 vCPUs (AMD EPYC, Intel Xeon).", "searches for saddles and their ends with a learned potential, and not DFT (70 atoms): 28 s on one shared H100.", "rev-vdW-DF2 force constants of an adsorbate by finite differences in our DFT code, 2 runs (70 atoms): 198 to 1,070 s each on 16 vCPUs (AMD EPYC, Intel Xeon)."]}